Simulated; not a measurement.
{"formula": "Mg6Ni16As7", "space_group": "Fm-3m", "property": "orbital make-up of the electronic states", "method": {"name": "r²SCAN, with Löwdin's projections of the states", "program": "our DFT code", "known_error": "In our tests on 61 crystals, our DFT code and VASP agreed within 0.05 eV on a centre and 1 point on a share nine times in ten, but another choice of orbitals often changes a share by 10 to 60% of itself, and typically moves a centre by 0.1 eV, or by 0.3 for an early metal's d and 0.7 for a metal's p."}, "notes": ["Our DFT code projects the states on free atoms' orbitals, made orthogonal by Löwdin's method, and our own script averages over energy, so counts and shares are approximate.", "A shell's centre is the mean energy of the middle 80% of its filled states, over all its element's atoms, and its marks are the means around their 10% and 90% points. Its count includes its share of the bonds, so a formally empty shell has one too.", "Energies are from the Fermi level, and states are counted down to −12 eV, or −17 for As 4s and As 4p. A shell may have gaps between its marks, so its centre is a mean and needn't be a level. Weight in a distant band can pull a mark far out, and the centre too.", "Densities of states are of both spins, and are converged to about 5%, except beside narrow peaks and in dips. Those at the Fermi level are averaged over about 0.1 eV, so beside a steep edge they take in its tail.", "The rest of the states lies in shells that aren't named, such as most elements' outer s, or in no orbital, as between the atoms. Most metals' empty p shells aren't projected on, so their neighbours' counts and shares take in part of that weight."], "values": {"filled_shells": {"Ni 3d": {"electrons_per_atom": 9.0, "centre_eV": -2.13, "lower_mark_eV": -4.0, "upper_mark_eV": -0.9}, "As 4s": {"electrons_per_atom": 1.6, "centre_eV": -12.99, "lower_mark_eV": -13.8, "upper_mark_eV": -8.3}, "As 4p": {"electrons_per_atom": 4.1, "centre_eV": -5.56, "lower_mark_eV": -7.5, "upper_mark_eV": -2.1}}, "states_at_the_fermi_level_per_eV_per_atom": 0.42, "mean_states_per_eV_per_atom_in_ranges_from_the_fermi_level": {"−1.5 to 0 eV": 1.07, "−0.3 to 0 eV": 0.48, "0 to 0.3 eV": 0.43, "0 to 1.5 eV": 0.32}, "shares_at_the_fermi_level_percent": {"Ni 3d": 63, "As 4p": 16, "As 4s": 3, "the rest": 18}, "states_at_the_fermi_level_per_eV_per_atom_of_its_element": {"Ni 3d": 0.48, "As 4s": 0.054, "As 4p": 0.29}}, "structure": {"cell": {"a": 11.432}, "sites": [["Mg", "24e", 0.2999, 0, 0], ["Ni", "32f", 0.1183, 0.1183, 0.1183], ["Ni", "32f", 0.332, 0.332, 0.332], ["As", "4a", 0, 0, 0], ["As", "24d", 0, 0.25, 0.25]], "relaxed_in": "r²SCAN", "starting_structure": "a calculated one from the Materials Project"}, "ground_state": {"method": "r²SCAN", "program": "our DFT code", "energy_above_hull_meV_per_atom": 8, "magnetic_order": "none"}, "notes_on_the_results": {"notes": ["Within 1.5 eV of the Fermi level the density of states, per eV and atom and averaged over about 0.1 eV, is highest (2.32) at −1.45 eV. It stays above half of that from −2.23 to −1.02 eV, which reaches beyond those 1.5 eV. Within 1.5 eV of the Fermi level it is lowest (0.16) at the upper end of that range."]}, "run_times": {"this_property": ["Our DFT code, r²SCAN single point with density of states (29 atoms, 6×6×6 k-mesh, 10×10×10 k-mesh for the density of states): 61 s on 16 vCPUs (AMD EPYC)."]}}